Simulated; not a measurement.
{"material": "amorphous Si₈₈La₁₂ oxynitride with 63% N", "family": "silicate glasses and oxynitrides", "design": {"base": "Si", "second": "La", "second_percent": 12, "third": null, "third_percent": 0, "fourth": null, "fourth_percent": 0, "nitrogen": 63}, "nominal_atomic_percent": {"La": 4.85, "N": 37.55, "O": 22.05, "Si": 35.55}, "method": "The learned potential PET-MAD-S 1.6 cooled 6 melts of about 102 atoms (starting temperature 3500 to 4200 K) at 77 to 92 K/ps, with its pressure corrected to DFT's, to 45% of their starting temperature, and then to 300 K in a few ps. r²SCAN+rVV10 then relaxed each glass's atoms and volume at 0 K. Springs kept the hot anions from pairing. So fast a quench leaves more disorder than a real glass has, and the composition may really crystallise or unmix. VASP then calculated the cells in r²SCAN+rVV10 at one k-point, without spin. A cell counts as relaxed if no force is over 0.15 eV/Å. A learned potential proposes how the ions follow a strain or a field, and directions in which it slides are pinned. That can leave one cell's modulus a fifth too high. The moduli are Voigt's averages, an upper bound. Neighbours are counted within 1.32 times the cation's usual distance to its three nearest anions, and their means are over the cations. The mean bond length averages each kind of bond's median. The formation energy is from the elements' crystals and molecules, whose runs had their own cutoff and k-meshes, with no correction. ε∞ and the Born charges are plain r²SCAN's. The spectrum is VASP's r²SCAN+U, with a U of 3 eV on La's 4f shell, in Dudarev's form. It is of independent electrons on a 2×2×2 mesh, with the empty bands raised by HSE06's shift from r²SCAN+U's levels. Tauc's line is fitted where α is 30,000 to 200,000 per cm, and no gap is given where it ends well below the cells' lowest transitions. The index is at 633 nm, from ε∞ in a finite field, with that spectrum's dispersion.", "check_against_measurements": {"summary": "Against measurements on dense films and bulk glasses of oxides and oxynitrides, this method's mean error, and its root-mean-square error in a change, were: density 1% low and 5% (45 cases); Young's modulus 18% low and 21% (29 cases); index 1% high and 3% (34 cases); dielectric constant κ 3% low and 37% (76 cases); Tauc gap 13% low and 23% (31 cases, and 1 with no value). Over amorphous materials of all sorts, they were 1% high and 2% for 50 bond lengths, and 1% high and 13% for 53 coordination numbers. No formation energy or thermal conductivity was compared. Those cases had no U on La, so the Tauc gap and the index with it haven't been compared with measurements.", "properties": {"density": {"bar": "met", "least_change_taken_as_resolved": "12%"}, "Young's modulus": {"bar": "missed, with an error in a change of 21% (23% among films), against a bar of 11% and 64% for predicting no change", "least_change_taken_as_resolved": "26%"}, "refractive index": {"bar": "missed, with an error in a change of 4.1% among films, against a bar of 3.5% and 19% for predicting no change", "least_change_taken_as_resolved": "7%"}, "dielectric constant κ": {"bar": "missed, with an error in a change of 37% (45% among films), against a bar of 15% and 90% for predicting no change", "least_change_taken_as_resolved": "57%"}, "Tauc gap": {"bar": "missed, with an error in a change of 23%, against a bar of 9% and 39% for predicting no change", "least_change_taken_as_resolved": "26%"}, "mean bond length": {"bar": "missed, with an error in a change of 2.7% among films, against a bar of 2% and 22% for predicting no change", "least_change_taken_as_resolved": "4%"}, "mean coordination number": {"bar": "missed, with an error in a change of 13% (15% among films), against a bar of 10% and 69% for predicting no change", "least_change_taken_as_resolved": "17%"}}}, "density_g_per_cm3": {"mean": 3.413, "standard_error": 0.059, "cells": 6}, "youngs_modulus_gpa": {"mean": 157.168, "standard_error": 5.882, "cells": 6}, "refractive_index": {"mean": 1.909, "standard_error": 0.017, "cells": 4}, "static_dielectric_constant": {"mean": 9.29, "standard_error": 0.485, "cells": 4}, "tauc_gap_ev": {"mean": 4.64, "standard_error": 0.078, "cells": 4}, "mean_coordination": {"mean": 4.343, "standard_error": 0.015, "cells": 6}, "mean_bond_length_angstrom": {"mean": 1.873, "standard_error": 0.006, "cells": 6}, "formation_energy_ev_per_atom": {"mean": -1.823, "standard_error": 0.008, "cells": 6}, "reuss_lower_bound_on_youngs_modulus_gpa": 148.313, "neighbours": {"La": {"N": {"number": 3.567, "median_distance_angstrom": 2.593}, "O": {"number": 3.167, "median_distance_angstrom": 2.567}}, "N": {"La": {"number": 0.465, "median_distance_angstrom": 2.593}, "Si": {"number": 2.735, "median_distance_angstrom": 1.736}}, "O": {"La": {"number": 0.699, "median_distance_angstrom": 2.567}, "Si": {"number": 1.809, "median_distance_angstrom": 1.642}}, "Si": {"N": {"number": 2.885, "median_distance_angstrom": 1.736}, "O": {"number": 1.128, "median_distance_angstrom": 1.642}}}, "spectrum": {"note": "Near and below the gap it includes the defect states that so fast a quench leaves.", "photon_energy_ev": [3.6, 4.1, 4.6, 5.1, 5.6, 6.1, 6.6, 7.1, 7.6], "epsilon_2": [0.0, 0.0, 0.025, 0.171, 0.402, 0.917, 1.471, 1.978, 2.449]}, "notes_on_the_results": {"remarks": ["HSE06's highest filled and lowest empty levels at Γ, which may be a defect's, lie 4.30, 4.53, 4.24, 4.60 eV apart in the cells. It puts the six levels on each side of the gap 0.95 eV further apart, on average, than r²SCAN+U does.", "Tauc's line is fitted to the cells' mean r²SCAN+U spectrum of independent electrons, raised by that much, where α is 30,000 to 200,000 cm⁻¹. α first reaches 10,000 cm⁻¹ at 4.95 eV and 100,000 cm⁻¹ at 6.00 eV.", "The cells' own indices are 1.926, 1.929, 1.858, 1.923, and those cells' mean density is 3.407 g/cm³."]}, "run_times": ["melt and quench on the learned potential PET-MAD-S 1.6 (with VASP's single points, to correct its pressure), 6 runs (99 to 104 atoms): 4,505 to 8,112 s each on 4 vCPUs (AMD EPYC, Intel Xeon).", "r²SCAN+rVV10 relaxation in VASP, 6 runs (99 to 104 atoms): 297 to 1,021 s each on 16 vCPUs (AMD EPYC, Intel Xeon).", "r²SCAN response to a field in VASP, 4 runs (99 to 104 atoms): 1,729 to 2,339 s each on 16 vCPUs (AMD EPYC).", "r²SCAN+rVV10 force constants in VASP, 4 runs (99 to 104 atoms): 442 to 887 s each on 16 vCPUs (AMD EPYC).", "r²SCAN+rVV10 elastic constants in VASP, 6 runs (99 to 104 atoms): 739 to 1,247 s each on 16 vCPUs (AMD EPYC, Intel Xeon).", "HSE06 levels in VASP, 4 runs (99 to 104 atoms): 164 to 393 s each on 16 vCPUs (AMD EPYC, Intel Xeon).", "r²SCAN+U levels in VASP, 4 runs (99 to 104 atoms): 147 to 315 s each on 4 vCPUs (AMD EPYC).", "r²SCAN+U optical spectrum in VASP, 4 runs (99 to 104 atoms): 447 to 1,558 s each on 16 vCPUs (AMD EPYC)."]}